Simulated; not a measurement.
{"formula": "SrMgSi2P4", "space_group": "I-4", "property": "surface energy and band edges", "of": {"face": "(1 0 1)", "terminations": ["Sr, with P at 0.65 Å beneath it as cut", "P, with Si at 0.37 Å beneath it as cut"]}, "method": {"name": "r²SCAN on a slab", "program": "dft"}, "notes": ["The cut breaks 11.8 Sr–P (2.96 to 3.53 Å), 2.9 Mg–P (2.69 Å) and 2.9 Si–P (2.27 Å) bonds per nm², for the two new faces together.", "The slab's two sides differ, so its energy and stress are their means, and any pair of numbers is in the order of the terminations.", "The slab is bare and stoichiometric. A learned potential (PET-OMat) chose its cut.", "The remaining notes are on the crystal's structure and ground state.", "The gap in r²SCAN is typically 20 to 30% too narrow, by our tests."], "caution": "Some of these results are doubtful; see the notes after them.", "structure": {"cell": {"a": 6.425, "c": 8.398}, "sites": [["Sr", "2a", 0, 0, 0], ["Mg", "2c", 0, 0.5, 0.25], ["Si", "2b", 0, 0, 0.5], ["Si", "2d", 0, 0.5, 0.75], ["P", "8g", 0.1786, 0.229, 0.6436]], "relaxed_in": "r²SCAN", "starting_structure": "a calculated one from the Open Quantum Materials Database", "slab": {"atoms": 32, "thickness_A": 20.4, "surface_cell": {"a": 6.19, "b": 6.19, "gamma": 62.6}}}, "values": {"mean_surface_energy_J_per_m2": null, "ionisation_energy_eV": null, "electron_affinity_eV": null}, "ground_state": {"method": "r²SCAN", "program": "dft", "energy_above_hull_meV_per_atom": 85, "magnetic_order": "none"}, "notes_on_the_results": {"notes": ["As cut, the slab has an electric field inside, from a polar cut or from charge that passes between its sides, and it wasn't relaxed. Another termination of this face needn't have one. Such a field tilts a slab's levels, and makes its energy depend on its thickness. So its figures are unreliable, and none is given as a value."], "on_the_method": {"known_error": "None applies, since it gives no value."}}, "run_times": {"this_property": ["The learned potential PET-OMat, first guess at the structure, which DFT may not use (8 atoms): 7 s on 4 vCPUs (Intel Xeon).", "The learned potential PET-OMat, screening and relaxations of candidate slabs, 4 runs (at most 128 atoms): from 48 s (1 face) to 4.7 min (13 faces) on 16 vCPUs, summing to 8.8 min.", "r²SCAN single point, 19 runs: from 9 s (32 atoms, 6 k-points, cell with vacuum) to 5.8 min (96 atoms, 27 k-points, cell with vacuum) on 16 vCPUs, summing to 15 min.", "r²SCAN single point, 9 runs: from 13 s (8 atoms, 80 k-points) to 36 s (32 atoms, 6 k-points, cell with vacuum) on 4 vCPUs (Intel Xeon), summing to 3.8 min.", "r²SCAN relaxation in a fixed cell, 8 runs (cell with vacuum): from 14 s (24 atoms, 9 k-points, 5 steps) to 58 s (40 atoms, 9 k-points, 8 steps) on 16 vCPUs, summing to 3.5 min.", "r²SCAN single point with band energies, 4 runs (cell with vacuum): from 33 s (48 atoms, 20 k-points, bands at 16 k-points) to 69 s (48 atoms, 12 k-points, bands at 16 k-points) on 16 vCPUs, summing to 3.4 min.", "r²SCAN single point with band energies (8 atoms, 4×4×4 k-mesh, bands at 1 k-point): 7 s on 4 vCPUs (Intel Xeon).", "HSE06 single point with band energies (8 atoms, 4×4×4 k-mesh, bands at 3 k-points): 12 s on 16 vCPUs (AMD EPYC).", "HSE06 single point, 3 runs (cell with vacuum): from 11 s (24 atoms, 4 k-points) to 1.7 min (32 atoms, 6 k-points) on 16 vCPUs, summing to 2.7 min.", "Together these used 9.2 vCPU-hours.", "These runs were for 6 cuts of its faces together."]}}